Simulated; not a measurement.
{"property": "core-level binding energies and their shifts (XPS)", "surface": "bare RuAl(110)", "species": "MoCl5 (molybdenum pentachloride), adsorbed whole. Its Mo is bonded to 1 Al of the surface; 4 of its Cl are each bonded to 1 Ru of the surface.", "structure_from": "r²SCAN+rVV10 in our DFT code relaxed it, after a search with a learned potential. It's the lowest structure found in which the adsorbate stays whole, but the search also met a lower product of a reaction. In that functional it lies at -5.12 eV from the clean slab and the free adsorbate.", "series": ["Core levels after adsorption of compounds of Mo on bare RuAl(110), changing the ligands", "Core levels after adsorption of the compounds MCl5 on bare RuAl(110), changing the central atom M", "Core levels after adsorption of MoCl5 on bare silicides and aluminides, changing the compound"], "slab": "The slab was cut from the bulk crystal, with 4 atomic layers. The lowest 2 are held at the bulk's places. Here its cell has 32 Ru, 32 Al, Mo and 5 Cl in all, on 1.00 nm², which makes 1.00 of the added species per nm².", "definition": "A binding energy is the energy that takes one electron out of that atom's core shell, with the other electrons relaxed and the nuclei held, as in the main line of an X-ray photoelectron spectrum (XPS). It counts from the Fermi level. For a shift from a gas, the clean face's work function is added. A shift is this line less the other, so that a positive one is a higher binding energy. Its initial-state part is the change in the depth of the shell's Kohn–Sham level without a hole, and its final-state part is the rest, which is negative where the hole is better screened. Satellites, multiplets and vibrations are left out.", "method": "Plane-wave PAW DFT in VASP 6.6.1, in r²SCAN, RPBE and PBEsol, all on that one structure, with a cutoff of 450 eV, real-space projectors, Gaussian smearing of 0.15 eV, a Γ-centred 3×3 mesh, and the Coulomb kernel cut off across the vacuum. The PAW files are Ru, Al_GW, Mo_sv and Cl_GW. Each energy is the difference of two self-consistent total energies, with and without the hole (ΔSCF). The hole is spherical and has no spin, and the rest of the core is frozen. The runs are spin-polarised, with a free moment. The electron goes to the Fermi level. Our own classical correction, for a charge and its mirror image with the calculated dipole, takes out the repulsion of the hole's periodic images. Charges are Bader's, from critic2, and count the hole's own. They're only a rough guide to a shift, since a hole makes its atom's basin swell, and the border between two atoms of one element moves easily. So a species' gain of Bader electrons overstates what the hole draws from the slab, most of all where its atom is bonded to the surface. A bond here is a distance within about 0.4 Å of the sum of two covalent radii.", "scale": "The calculation gives only differences, so each functional is made to match one measured line of each element, which no shift depends on: Mo 3d5/2 at 227.9 eV from the Fermi level in molybdenum (as given by the X-Ray Data Booklet); Cl 2p3/2 at 207.39 eV in HCl gas (as given by Beach, 1985); Ru 3d5/2 at 280 eV from the Fermi level in ruthenium (as given by the X-Ray Data Booklet); Al 2p3/2 at 72.7 eV from the Fermi level in aluminium (as given by Preobrajenski et al., 2021).", "known_errors": "Our lab check was on faces of metals, clean and with atoms or small molecules. r²SCAN missed 19 measured shifts of the substrate's own top atoms by 0.07 eV on average, or 20% of their mean size (RPBE by 0.06 eV and PBEsol by 0.06 eV), and by 0.1 at most, and had the right sign in 15 of the 15 of 0.2 eV or more. It missed 34 binding energies by 0.20 eV on average, or 0.05% (RPBE by 0.26 eV and PBEsol by 0.27 eV), and by 0.7 at most. In a change of those from one species or surface to another it missed by 0.29 eV, or 23% of the changes' mean size. That met our own marks. It had no case like this one, with such a species on this sort of substrate, so these values' errors may be larger. A transition metal's own line in a compound is less sure: r²SCAN missed 6 measured shifts of Ti, Cr, Fe and Co between gases by 0.45 eV on average, or 18% (HSE06 by 0.30 eV). The scale of Mo, Ru and Al is set in a metallic crystal, and carries over to other materials less well. On such scales r²SCAN's binding energies of gases were off from measurements by -0.1 to +0.1 eV for Sn, -1.2 to -0.3 eV for Ti, -1.1 to -0.3 eV for Cr, +0.3 to +0.4 eV for Fe and +0.2 to +0.9 eV for Co (at most 0.3%), and no other element was tested. A distance between such a line and another element's has that error too, and shifts between like compounds should be surer. On the molecules by which we chose the PAW files, r²SCAN's shifts differed on average from those of all-electron PySCF, whose whole core relaxes, by 0.17 eV for Mo (3%; 4 molecules; 0.04 eV in the final-state part alone), 0.09 eV for Cl (3%; 7 molecules; 0.03 eV in the final-state part alone), 0.34 eV for Ru (5%; 3 molecules; 0.07 eV in the final-state part alone) and 0.15 eV for Al (6%; 6 molecules; 0.09 eV in the final-state part alone). In tests on Al, Cu or Ru, a line moved by 0.02 eV on average and 0.07 at most with the holes twice as far apart, at the same coverage (6 holes, in PBEsol); by 0.01 eV on average and 0.02 at most with a finer k-mesh (6 holes, in PBEsol); by 0.04 eV on average and 0.14 at most with a cutoff of 600 eV and exact projectors (6 holes, in r²SCAN). At the top of a tall species the holes' distance moved one by 0.11 eV. No thicker slab of a metal was tested. No shift of a surface species from a free molecule was checked against measurements, and such a one also has the error of the face's vacuum level. The lines are for this coverage, and include the field of the species in the other cells. In three PBEsol tests outside metals, a quarter of the coverage moved a line by 0.14 to 0.37 eV, or 14 to 27% of the species' change to the vacuum level. A line also depends on its structure: bonds 0.02 Å shorter moved one molecule's Hf 4f by 0.22 eV.", "substrate": {"about": "Its own lines are of a hole in a supercell of 128 atoms of the bulk crystal, at the slab's calculated lattice. The scales' crystals have lattices of their own, so even a pure metal's line can differ a little from the one that sets its scale.", "binding_energy_eV": {"Ru 3d5/2": {"r²SCAN": 278.67, "RPBE": 278.71, "PBEsol": 278.68}, "Al 2p3/2": {"r²SCAN": 71.62, "RPBE": 71.71, "PBEsol": 71.67}}, "clean_face's_work_function_eV": {"r²SCAN": 4.75, "RPBE": 4.58, "PBEsol": 4.8}, "work_function_with_the_species_in_r²SCAN_eV": 5.87}, "lines": [{"line": "Mo 3d5/2", "atom": "Mo1", "which_is": "Mo in MoCl5, bonded to 5 Cl, and to Al of the surface", "atoms_like_it_with_itself": 1, "bond_lengths_ang": {"Cl": [2.35, 2.44, 2.44, 2.44, 2.45], "surface Al": [2.58]}, "height_over_the_clean_face's_outermost_heavy_atom_ang": 2.3, "doubt": "The atom has a moment, so its measured line is split by the hole's spin, and this is only about the mean of those parts. In r²SCAN the moments change much with the hole, so that value may include a change of magnetic state.", "binding_energy_eV": {"r²SCAN": 228.53, "RPBE": 228.59, "PBEsol": 228.57}, "shifts": [{"from": "free Mo(CO)6's Mo bonded to 6 C", "eV": {"r²SCAN": -1.58, "RPBE": -1.54, "PBEsol": -1.43}, "initial-state_part_in_r²SCAN_eV": 1.54, "final-state_part_in_r²SCAN_eV": -3.12}], "in_r²SCAN": {"bader_charge_without_and_with_the_hole_e": [1.32, 0.99], "species'_gain_of_bader_electrons_with_the_hole": 1.1, "moment_without_and_with_the_hole_muB": [1.48, 1.72], "correction_for_the_hole's_images_already_included_eV": 0.0}}, {"line": "Cl 2p3/2", "atom": "Cl2", "which_is": "Cl in MoCl5, bonded to Mo, and to Ru of the surface", "atoms_like_it_with_itself": 4, "bond_lengths_ang": {"Mo": [2.45], "surface Ru": [2.37]}, "height_over_the_clean_face's_outermost_heavy_atom_ang": 2.5, "binding_energy_eV": {"r²SCAN": 198.24, "RPBE": 198.37, "PBEsol": 198.44}, "shifts": [{"from": "free HCl's Cl bonded to H", "eV": {"r²SCAN": -4.41, "RPBE": -4.44, "PBEsol": -4.15}, "initial-state_part_in_r²SCAN_eV": -0.1, "final-state_part_in_r²SCAN_eV": -4.31}], "in_r²SCAN": {"bader_charge_without_and_with_the_hole_e": [-0.49, -0.01], "species'_gain_of_bader_electrons_with_the_hole": 0.7, "correction_for_the_hole's_images_already_included_eV": -0.01}}, {"line": "Cl 2p3/2", "atom": "Cl3", "which_is": "Cl in MoCl5, bonded to Mo", "atoms_like_it_with_itself": 1, "bond_lengths_ang": {"Mo": [2.35]}, "height_over_the_clean_face's_outermost_heavy_atom_ang": 4.7, "doubt": "The hole draws much of an electron from the slab, although it lies over 4 Å above the surface. That state may be weak in a spectrum, whose main line would then lie higher.", "binding_energy_eV": {"r²SCAN": 196.96, "RPBE": 197.13, "PBEsol": 197.22}, "shifts": [{"from": "free HCl's Cl bonded to H", "eV": {"r²SCAN": -5.69, "RPBE": -5.68, "PBEsol": -5.37}, "initial-state_part_in_r²SCAN_eV": -1.66, "final-state_part_in_r²SCAN_eV": -4.03}], "in_r²SCAN": {"bader_charge_without_and_with_the_hole_e": [-0.49, 0.03], "species'_gain_of_bader_electrons_with_the_hole": 0.93, "correction_for_the_hole's_images_already_included_eV": -0.11}}, {"line": "Ru 3d5/2", "atom": "Ru4", "which_is": "surface Ru bonded to 6 Al and 4 Ru, and to Cl of the species", "atoms_like_it_with_itself": 4, "bond_lengths_ang": {"Al": [2.55, 2.58, 2.59, 2.62, 2.67, 2.71], "Ru": [2.99, 3.06, 3.06, 3.12], "species Cl": [2.37]}, "height_over_the_clean_face's_outermost_heavy_atom_ang": 0.2, "binding_energy_eV": {"r²SCAN": 278.97, "RPBE": 279.0, "PBEsol": 278.99}, "shifts": [{"from": "the substrate's own line", "eV": {"r²SCAN": 0.3, "RPBE": 0.3, "PBEsol": 0.31}, "initial-state_part_in_r²SCAN_eV": 0.45, "final-state_part_in_r²SCAN_eV": -0.15}], "in_r²SCAN": {"bader_charge_without_and_with_the_hole_e": [-1.39, -1.28], "moment_without_and_with_the_hole_muB": [-0.17, -0.01], "correction_for_the_hole's_images_already_included_eV": 0.0}}, {"line": "Al 2p3/2", "atom": "Al5", "which_is": "surface Al bonded to 6 Ru and 2 Al, and to Mo of the species", "atoms_like_it_with_itself": 1, "bond_lengths_ang": {"Ru": [2.4, 2.4, 2.58, 2.58, 2.58, 2.58], "Al": [2.76, 2.76], "species Mo": [2.58]}, "height_over_the_clean_face's_outermost_heavy_atom_ang": -0.3, "binding_energy_eV": {"r²SCAN": 71.42, "RPBE": 71.53, "PBEsol": 71.5}, "shifts": [{"from": "the substrate's own line", "eV": {"r²SCAN": -0.2, "RPBE": -0.18, "PBEsol": -0.17}, "initial-state_part_in_r²SCAN_eV": -0.07, "final-state_part_in_r²SCAN_eV": -0.13}], "in_r²SCAN": {"bader_charge_without_and_with_the_hole_e": [1.69, 0.23], "correction_for_the_hole's_images_already_included_eV": 0.0}}], "agreement_of_the_functionals": {"shifts_whose_sign_they_agree_on": 5, "shifts_whose_sign_they_disagree_on": 0, "their_mean_span": "0.16 eV, or 7% of the shifts' mean size"}, "clean_face's_top_atoms'_binding_energies_in_r²SCAN_eV": ["Ru bonded to 6 Al and 4 Ru, 0.0 Å deep: 278.53", "Al bonded to 6 Ru and 4 Al, 0.0 Å deep: 71.71", "Al bonded to 8 Ru and 6 Al, 2.1 Å deep: 71.68", "Ru bonded to 8 Al and 6 Ru, 2.1 Å deep: 278.81"], "structure": {"about": "In Å, with z along the outward normal. The atoms with lines are numbered, and the rest of the species and the slab's nearest atoms follow.", "cell_ang": [[11.907, 0.0, 0.0], [-5.954, 8.42, 0.0], [0.0, 0.0, 21.0]], "atoms": ["Mo1 0.00 0.00 0.00", "Cl2 1.70 -1.75 0.21", "Cl3 0.00 0.00 2.35", "Ru4 -1.53 2.03 -2.14", "Al5 0.00 0.00 -2.58", "Cl -1.72 -1.72 0.20", "Cl 1.72 1.72 0.20", "Cl -1.70 1.75 0.21", "Ru 1.53 2.03 -2.14", "Ru -1.53 -2.03 -2.14", "Ru 1.53 -2.03 -2.13", "Ru 1.53 0.00 -4.43", "Ru -1.53 0.00 -4.43", "Al -3.06 0.00 -2.37", "Al 0.01 4.11 -2.32", "Al -2.98 4.21 -2.31", "Al -2.98 2.11 -4.38", "Al 0.00 2.10 -4.37", "Al 0.00 -2.10 -4.37", "Ru -4.52 2.13 -2.31", "Al 3.06 0.00 -2.37", "Ru -1.49 4.19 -4.38"]}, "run_times": ["the ground state of a slab in VASP, in PBEsol and then RPBE and then r²SCAN (70 atoms): 2,908 s on 16 vCPUs (Intel Xeon).", "a core hole of a slab in VASP, in PBEsol and then RPBE and then r²SCAN, 5 runs (70 atoms): 1,998 to 8,268 s each on 16 vCPUs (AMD EPYC)."]}